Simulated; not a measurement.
{"property": "adsorption energy", "adsorbate": "H2S", "adsorbate_name": "hydrogen sulfide", "adsorbate_formula": "H2S", "surface": "bare Pt(111)", "series": ["Adsorption of the hydrides of Si, P, S and Cl on bare Pt(111), changing the element", "Adsorption of H2S on the close-packed faces of bare metals, changing the metal"], "definition": "The energy of the slab with one adsorbate, less those of the relaxed clean slab and the free adsorbate, so that a negative one means binding. It has no zero-point, thermal or spin–orbit term.", "method": "Plane-wave PAW DFT, with a dipole correction and Gaussian smearing of 0.2 eV, extrapolated to none. r²SCAN+rVV10 relaxed the slabs at a cutoff of 570 eV with a Γ-centred 3×3 mesh. rev-vdW-DF2, vdW-DF2 and RPBE each relaxed the lowest structure and its references again, with no search of its own (so a looser form may be lower in it) and with the slab scaled to its own lattice, at 510 eV (570 for vdW-DF2). The free adsorbate is in a box, at Γ with 0.01 eV of smearing. The DFT code's cutoffs are the middle of a smooth edge, and its single points have its search for lower electronic states. The slab's runs have no spin.", "slab": "The slab was cut from the bulk crystal, with 4 atomic layers. The lowest 2 are held at the bulk's places. Its cell has 64 Pt, and one adsorbate on one side, which is 0.94 per nm².", "search": "The learned potential PET-MAD with D3 and another learned potential proposed poses from 208 starts and 24 further moves. DFT took a few steps in 10 trials, and went on to relax 5. The search was for the whole molecule, and didn't look for its reactions, whose products may lie much lower. Starts were put in contact, so a barrier may lie between the gas and a structure here.", "known_errors": "Against 16 measured energies of NH₃ and small organic molecules on Cu, Ag, Au and Pt, r²SCAN+rVV10 failed our check. It missed them by 0.22 eV on average (31% of their mean), always binding too strongly, and changes between like cases by 0.22 eV (42%). The other methods' errors in the energies were 11% in rev-vdW-DF2, 34% in vdW-DF2 and 55% in RPBE (4 cases). Against the RPA on its own structures, on Cu, Ru, Mo and TiN, r²SCAN+rVV10 bound molecules more strongly by 0.42 eV on average (44%, in 38 cases), and atoms and radicals by 0.45 eV (12%, in 17). rev-vdW-DF2 did so by 21% and 13%. In 70 random cases, two searches that were at least as thorough as this one differed by over 0.05 eV in five (by up to 1.2 eV, or about 50%), and in a sixth only one of them found a minimum with the molecule whole. So a lower structure is missed in a few per cent or more. In 25 cases, 1.3 to 2 times the area moved the energy by 0.02 eV on average (1%), and 0.19 at most. On ten metallic faces two more held layers moved CO's and O's energies by 0.06 eV on average (2%), and by 0.13 at most.", "notes": ["The energies here count from the unsheared slab, with the crystal's own stacking."], "adsorption_energy_eV": {"r²SCAN+rVV10": -1.22, "rev-vdW-DF2": -1.06, "vdW-DF2": -0.7, "RPBE": -0.5}, "agreement": "The 4 functionals agree on the sign. They span 0.72 eV, or 59% of r²SCAN+rVV10's value.", "log10_of_the_desorption_rate_per_s": {"about": "Only an estimate, which takes the binding energy for the barrier. Its prefactor of 1e15 per second is assumed, and could be off by two or three powers of ten. Each 0.1 eV of error in the energy is about another, and r²SCAN+rVV10 mostly binds too strongly, so the true rate is probably higher, and may lie outside the range. A reaction may come first.", "150 °C": {"r²SCAN+rVV10": 0, "range_over_the_functionals": [0, 9]}, "300 °C": {"r²SCAN+rVV10": 4, "range_over_the_functionals": [4, 11]}}, "in_r²SCAN+rVV10": {"geometry": {"about": "A bond here is a distance within 0.4 Å of the sum of two covalent radii, or 0.3 Å with H.", "binding": "Its S is bonded to 1 Pt of the surface.", "bonds_to_the_surface": {"adsorbate S (which had bonds to 2 H) to surface Pt": {"ang": [2.28], "bond_index_ICOBI": [0.47]}}, "height_of_its_lowest_S_over_the_outermost_Pt_ang": 2.39, "its_most_changed_bonds_free_and_adsorbed_ang": {"S–H": [[1.341, 1.356], [1.341, 1.356]]}, "angles_free_and_adsorbed_deg": {"at its bonded S": [[91.9], [91.8]]}, "largest_move_in_the_slab_but_for_H_ang": {"Pt": 0.12}, "shortest_distance_to_its_periodic_images_ang": 9.16}, "parts_of_the_energy_eV": {"straining_the_slab": 0.08, "straining_the_adsorbate": 0.01, "joining_the_two_in_those_shapes": -1.31}, "rVV10's_term_within_the_whole_eV": -0.24, "bader_charges_e": {"net_on_the_adsorbate's_atoms": 0.3, "at_its_closest_bonds_before_and_after": {"adsorbate S (which had bonds to 2 H)": [0.06, 0.22], "surface Pt": [-0.05, 0.01]}}, "dipole_of_the_free_adsorbate_debye": 1.01, "work_function_clean_and_covered_eV": [5.82, 4.98], "d_band_centre_of_the_clean_site_from_the_fermi_level_eV": {"Pt": -2.36}, "vibrations": {"about": "Harmonic and unscaled. The slab is fixed but for atoms bonded to the adsorbate (unless 6.5 or more times as heavy as their partner), so some modes are partly the slab's. The zero-point change is with all of it fixed. The adsorbed list has only modes with over 12% of their kinetic energy on the adsorbate. Modes against the surface are rough, and those under 100 cm⁻¹ aren't listed.", "free_per_cm": [2717, 2702, 1202], "adsorbed_per_cm": [2567, 2561, 1164, 636, 606, 287], "change_of_zero_point_energy_on_adsorption_eV": 0.08}, "other_relaxed_structures": [{"binding": "Its S is bonded to 2 Pt of the surface.", "closest_bonds": ["adsorbate S (which had bonds to 2 H) to surface Pt, 2.27 Å", "adsorbate S (which had bonds to 2 H) to surface Pt, 2.27 Å"], "energy_from_the_same_zero_eV": -0.84}], "structure": {"about": "In Å, from the slab's nearest atom, with z along the outward normal.", "cell_ang": [[11.102, 0.0, 0.0], [-5.551, 9.615, 0.0], [0.0, 0.0, 24.0]], "adsorbate": ["S -0.02 0.01 2.28", "H 0.31 -1.27 2.57", "H 1.23 0.45 2.57"], "nearest_atoms_of_the_slab": ["Pt 0.00 0.00 0.00", "Pt 1.40 -2.43 -0.13", "Pt 2.80 0.00 -0.13", "Pt 1.40 2.44 -0.13", "Pt -1.41 -2.43 -0.13", "Pt -2.81 0.00 -0.13", "Pt -1.41 2.44 -0.13", "Pt 4.16 2.41 -0.12", "Pt -0.01 -4.81 -0.12", "Pt 4.16 -2.40 -0.12"]}}, "as_the_other_functionals_relaxed_it": {"rev-vdW-DF2": {"lattice_longer_by_percent": 0.7, "bond_from_its_S_to_Pt_ang": 2.31}, "vdW-DF2": {"lattice_longer_by_percent": 4.9, "bond_from_its_S_to_Pt_ang": 2.41}, "RPBE": {"lattice_longer_by_percent": 1.7, "bond_from_its_S_to_Pt_ang": 2.33}}, "orbital_levels_from_the_vacuum_eV": {"about": "An empty level within 1.2 eV of the vacuum is left out.", "r²SCAN+rVV10": {"free_adsorbate": {"highest_filled": -6.54}}}, "runs_below": "They are those on the slab with its adsorbate, and any that ran out of memory. The references' had like inputs, and are left out with their warnings. The first steps were stopped after six on purpose, which the DFT code can call a failure.", "run_times": ["relaxations with a learned potential, and not DFT (67 atoms): 13 s on one shared H100.", "search for poses with the learned potential PET-MAD-S 1.6.0 and D3 (67 atoms): 479 s on 16 vCPUs (AMD EPYC).", "r²SCAN+rVV10 first steps from several poses in the DFT code, 3 runs (67 atoms): 895 to 1,780 s each on 8 vCPUs (AMD EPYC).", "r²SCAN+rVV10 relaxation, 4 runs (67 atoms): 187 to 1,078 s each on 8 vCPUs (AMD EPYC).", "r²SCAN+rVV10 forces at displaced structures, for vibrations, in the DFT code (67 atoms): 3,964 s on 8 vCPUs (AMD EPYC).", "r²SCAN+rVV10 single point, 2 runs (67 atoms): 419 to 928 s each on 8 vCPUs (AMD EPYC).", "rev-vdW-DF2 relaxation (67 atoms): 367 s on 8 vCPUs (AMD EPYC).", "rev-vdW-DF2 single point (67 atoms): 133 s on 8 vCPUs (AMD EPYC).", "vdW-DF2 relaxation (67 atoms): 586 s on 8 vCPUs (AMD EPYC).", "vdW-DF2 single point (67 atoms): 170 s on 8 vCPUs (AMD EPYC).", "RPBE relaxation (67 atoms): 294 s on 8 vCPUs (AMD EPYC).", "RPBE single point (67 atoms): 117 s on 8 vCPUs (AMD EPYC)."]}